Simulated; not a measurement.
{"formula": "ZrSn2O6", "space_group": "P-31m", "property": "effective masses", "method": {"name": "r²SCAN without spin–orbit coupling or phonons, as the bare bands' conductivity masses, averaged over each edge's carriers at 300 K", "program": "The DFT code and BoltzTraP2 26.3.1", "known_error": "In our tests against HSE06 with spin–orbit coupling, r²SCAN's mean masses were 8% off for the electrons of 12 semiconductors and 13% off for the holes of nine, which were mostly too light."}, "notes": ["A carrier's mass is the harmonic mean over directions.", "The distance to the next band is the least at one k-point, among the states within 0.1 eV of the edge.", "The remaining notes are on the crystal's structure and ground state.", "The gap in r²SCAN is typically 20 to 30% too narrow, by our tests."], "values": {"electron_mass_mₑ": 0.42, "electron_masses_by_direction_mₑ": {"in the ab plane": 0.41, "along c": 0.43}, "electron_density_of_states_mass_mₑ": 0.4, "effective_density_of_conduction_states_at_300_K_per_cm3": 6.5e+18, "conduction_bottom_at": "Γ", "distance_to_the_next_conduction_band_eV": 1.47, "hole_mass_mₑ": 2.4, "hole_masses_by_direction_mₑ": {"in the ab plane": 7.9, "along c": 1.0}, "hole_density_of_states_mass_mₑ": 8.4, "effective_density_of_valence_states_at_300_K_per_cm3": 6.1e+20, "valence_top_at": "Γ", "distance_to_the_next_valence_band_eV": 0.0}, "structure": {"cell": {"a": 5.266, "c": 4.579}, "sites": [["Zr", "1a", 0, 0, 0], ["Sn", "2d", "1/3", "2/3", 0.5], ["O", "6k", 0.3358, 0, 0.2594]], "relaxed_in": "r²SCAN", "starting_structure": "a calculated one from the Alexandria database"}, "ground_state": {"method": "r²SCAN", "program": "dft", "energy_above_hull_meV_per_atom": 99, "magnetic_order": "none"}, "run_times": {"this_property": ["r²SCAN single point with band energies (9 atoms, 96 k-points, bands at 70 k-points): 8 s on 4 vCPUs (AMD EPYC).", "r²SCAN single point with band energies, 4 runs (9 atoms, 96 k-points): from 6 s (bands at 253 k-points) to 8 s (bands at 320 k-points) on 16 vCPUs (AMD EPYC), summing to 27 s.", "BoltzTraP2, band interpolation and Boltzmann transport (9 atoms, 6 bands, 584 irreducible k-points): 11 s on 4 vCPUs (Intel Xeon).", "Together these used 8.5 vCPU-minutes."]}}